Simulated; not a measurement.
{"formula": "LiHgPuO5", "space_group": "C2/c", "property": "relaxed structure and formation energy", "method": {"name": "r²SCAN", "program": "dft", "known_error": "On compounds of Pa to Cm in our tests, with or without rVV10, it missed over 50 measured formation enthalpies by 0.07 to 0.08 eV per atom and 147 volumes by 2.2% on average."}, "notes": ["A learned potential took the relaxation's first steps, and DFT finished it. No distortion of lower symmetry was looked for, except any that an order of spins or orbitals brings, so the crystal may be unstable against one.", "The values with spin–orbit coupling rest on a further run, with no atom moved and the spins started along c. All the others leave it out. With Pa to Cm we haven't tested the coupling's effect on the formation energy against measurement, and it can differ much between functionals and between programs.", "The hull is built from a list of measured and predicted phases of these elements, in the same method. Most of those were relaxed by a learned potential and then loosely by DFT, which in a few left the potential's cell as it was.", "In our tests the cohesive energies of Th to Cm missed by up to 1 eV per atom.", "The density takes Pu's mass number as 244.", "A label such as O1 counts that element's sites, in the structure's order.", "Our list of phases has no other structure of this formula, so none was compared.", "A partly filled 5f shell has several states in r²SCAN, and a calculation can end in one that is up to 0.1 eV per atom above the lowest, with another gap and another ranking of the magnetic orders.", "The moments on plutonium are the spins alone, without the orbital moment, which opposes the spin and is usually as large or larger. The real moments on plutonium, and their order, may be quite different, or they may vanish.", "Plutonium has no stable isotope, so this crystal is radioactive.", "With spin–orbit coupling a gap in r²SCAN is usually too narrow, so it needn't be nearer the real one than the gap without.", "r²SCAN can choose the wrong magnetic order, or give one to a crystal that really has none."], "structure": {"cell": {"a": 6.452, "b": 10.217, "c": 7.675, "beta": 112.17}, "sites": [["Li", "4e", 0, 0.0369, 0.25], ["Hg", "4e", 0, 0.4307, 0.25], ["Pu", "4c", 0.25, 0.25, 0], ["O", "4e", 0, 0.6825, 0.25], ["O", "8f", 0.0426, 0.1685, 0.0674], ["O", "8f", 0.2311, 0.4288, 0.1341]], "relaxed_in": "r²SCAN", "before_relaxation": {"source": "a calculated one from the Alexandria database", "space_group": "C2/c", "cell": {"a": 6.618, "b": 10.374, "c": 7.751, "beta": 112.3}, "sites": [["Li", "4e", 0, 0.0355, 0.25], ["Hg", "4e", 0, 0.4308, 0.25], ["Pu", "4c", 0.25, 0.25, 0], ["O", "4e", 0, 0.6868, 0.25], ["O", "8f", 0.0475, 0.1666, 0.0705], ["O", "8f", 0.2293, 0.4268, 0.1333]]}}, "values": {"formation_energy_eV_per_atom": -1.863, "energy_above_hull_meV_per_atom": 28, "cohesive_energy_eV_per_atom": 4.3, "band_gap_eV": 1.34, "gap_is_direct": true, "least_direct_gap_eV": 1.34, "density_g_per_cm3": 7.54, "volume_Å3_per_atom": 14.64, "magnetic_order": "antiferromagnetic", "kind_of_order_is_decided_in_this_method": true, "net_moment_μB_per_formula_unit": 0.0, "formation_energy_with_spin_orbit_eV_per_atom": -1.934, "band_gap_with_spin_orbit_eV": 1.02, "dimensions_of_bonding": 3, "is_polar": false, "nearest_neighbours_Å": {"Pu–O": 1.81, "Li–O": 1.96, "Hg–O": 2.0}, "neighbours": {"Li": "4 O (2 at 1.96 and 2 at 2.03 Å) [LiO₄ tetrahedron, angles 97 to 113°]", "Hg": "3 O (2 at 2.00 and 1 at 2.57 Å, the nearest two 179° apart) [HgO₃, flat, with angles of 91 and 179°; 4 more O at 3.08 to 3.11 Å]", "Pu": "6 O (2 at 1.81, 2 at 2.10 and 2 at 2.12 Å, the nearest two 180° apart) [PuO₆ octahedron, uneven bonds, angles 86 to 94°]", "O1": "2 Pu at 2.10 Å (142° apart) and 1 Hg at 2.57 Å", "O2": "1 Pu at 1.81 Å and 1 Li at 2.03 Å", "O3": "1 Li at 1.96 Å, 1 Hg at 2.00 Å and 1 Pu at 2.12 Å"}, "shortest_distances_of_other_pairs_Å": {"Li–Hg": 3.4, "Hg–Pu": 3.47, "Li–Pu": 3.54, "Li–Li": 3.91, "Pu–Pu": 3.97}, "lowest_mixture_of_other_formulas": [{"formula": "Li2PuO4", "space_group": "Pnma", "share_of_atoms": 0.438, "formation_energy_eV_per_atom": -2.549, "structure_is_by_analogy": true}, {"formula": "HgO", "space_group": "Pnma", "share_of_atoms": 0.25, "formation_energy_eV_per_atom": -0.403, "structure_is_from": "the Materials Project"}, {"formula": "PuO2", "space_group": "Fm-3m", "share_of_atoms": 0.188, "formation_energy_eV_per_atom": -3.581, "structure_is_from": "the Materials Project"}, {"formula": "O2", "space_group": "C2/m", "share_of_atoms": 0.125, "formation_energy_eV_per_atom": -0.028, "structure_is_from": "the Materials Project"}], "energy_above_that_mixture_meV_per_atom": 28}, "notes_on_the_results": {"notes": ["Through its 4 O, Li shares corners with 2 Hg and 4 Pu. Through its 3 O, Hg shares corners with 2 Li and 4 Pu. Through its 6 O, Pu shares corners with 4 Li, 4 Hg and 2 Pu (Pu–O–Pu 142°).", "The formation energy is relative to bcc Li, solid Hg, distorted δ-Pu (not its usual form, antiferromagnetic in r²SCAN, unlike the real metal) and O₂ molecules.", "The band gap is direct, at the zone-boundary point k = (0, 1, 0). r²SCAN puts the filled 5f levels of plutonium too high and the empty ones too low, so the real gap may be much wider than r²SCAN's, as it was by 1.5 to 2 eV in our tests of three dioxides. Here k is in the reciprocal axes of the conventional cell."]}, "run_times": {"relaxation_and_ground_state": ["The learned potential PET-OMat, first guess at the structure, which DFT may not use (16 atoms): 14 s on 4 vCPUs (AMD EPYC).", "r²SCAN single point, 8 runs: from 4 s (16 atoms, 30 k-points, light settings) to 51 s (16 atoms, 45 k-points, spin-polarised) on 4 vCPUs, summing to 3.1 min.", "r²SCAN single point, 15 runs (spin-polarised): from 12 s (32 atoms, 18 k-points, light settings) to 90 s (32 atoms, 21 k-points, light settings) on 16 vCPUs, summing to 9.8 min.", "r²SCAN relaxation (16 atoms, 45 k-points, spin-polarised, 8 steps): 54 s on 16 vCPUs (Intel Xeon).", "r²SCAN single point with band energies, 3 runs (16 atoms, spin-polarised): from 24 s (30 k-points, bands at 16 k-points) to 35 s (180 k-points, bands at 157 k-points) on 16 vCPUs, summing to 89 s.", "r²SCAN+SOC single point with band energies, 2 runs (16 atoms, 30 k-points): 1.9 min (bands at 16 k-points) and 9.1 min (with a search for the band edges over many further k-points) on 16 vCPUs (Intel Xeon).", "Together these used 6.4 vCPU-hours."]}}